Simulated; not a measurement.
{"formula": "TiOI", "space_group": "Pmmn", "property": "orbital make-up of the electronic states", "method": {"name": "r²SCAN+U+rVV10 (U = 1.4 eV on Ti), with Löwdin's projections of the states", "program": "our DFT code", "known_error": "In our tests on eleven compounds of Cr to Ni, VASP's U, which acts on other orbitals than our DFT code's, gave the d states 1 to 9 points more of the valence edge, in one made the lowest empty state another band's, and moved the d states' centre up by up to 0.4 eV and the anion's p down by up to 0.6 in the five where those were compared, while another choice of orbitals often changes a share by 10 to 60% of itself."}, "notes": ["Our DFT code projects the states on free atoms' orbitals, made orthogonal by Löwdin's method, and our own script averages over energy, so counts and shares are approximate.", "A shell's centre is the mean energy of the middle 80% of its filled states, over all its element's atoms, and its marks are the means around their 10% and 90% points. Its count includes its share of the bonds, so a formally empty shell has one too.", "What a shell has below the lowest energy that is counted, as in the 2s bands of N, O and F, is left out, so its count can be short.", "Energies are from the valence-band top, and states are counted down to −12 eV. A shell may have gaps between its marks, so its centre is a mean and needn't be a level. Weight in a distant band can pull a mark far out, and the centre too.", "The U lowers the filled states of the shell that it acts on and raises the empty ones, so these figures depend on its size.", "The shares of the highest filled and the lowest empty state are means over any states that are degenerate with them. Those within 0.3 eV can differ, since a flatter band nearby can outweigh that state.", "The rest of the states lies in shells that aren't named, such as most elements' outer s, or in no orbital, as between the atoms. Most metals' empty p shells aren't projected on, so their neighbours' counts and shares take in part of that weight.", "These states are calculated without spin–orbit coupling, which would split I 5p.", "The remaining notes are on the crystal's structure and ground state.", "r²SCAN+U+rVV10 can choose the wrong magnetic order, or give one to a crystal that really has none.", "A U can give moments to a compound with one d electron that really has none, as it does the metal SrVO₃, and VO₂, whose ions really pair."], "caution": "The crystal's structure or ground state is in some doubt; see the notes after the results.", "structure": {"origin_choice": 2, "cell": {"a": 3.717, "b": 3.813, "c": 9.16}, "sites": [["Ti", "2a", 0.25, 0.25, 0.0971], ["O", "2b", 0.25, 0.75, 0.0431], ["I", "2b", 0.25, 0.75, 0.6776]], "relaxed_in": "r²SCAN+U+rVV10 (U = 1.4 eV on Ti)", "starting_structure": "a calculated one from the Open Quantum Materials Database"}, "values": {"filled_shells": {"Ti 3d": {"electrons_per_atom": 2.2, "centre_eV": -2.67, "lower_mark_eV": -5.8, "upper_mark_eV": -0.2}, "O 2p": {"electrons_per_atom": 5.0, "centre_eV": -4.92, "lower_mark_eV": -6.2, "upper_mark_eV": -3.2}, "I 5p": {"electrons_per_atom": 5.3, "centre_eV": -2.4, "lower_mark_eV": -4.0, "upper_mark_eV": -1.0}}, "shares_within_0.3_eV_of_the_valence_band_top_percent": {"Ti 3d": 77, "I 5p": 13, "O 2p": 9, "the rest": 1}, "shares_within_0.3_eV_of_the_conduction_band_bottom_percent": {"Ti 3d": 96, "I 5p": 2, "O 2p": 2}, "shares_of_the_highest_filled_state_percent": {"Ti 3d": 67, "O 2p": 17, "I 5p": 15, "the rest": 2}, "shares_of_the_lowest_empty_state_percent": {"Ti 3d": 100}, "other_spins_edge_below_the_valence_band_top_eV": 0.32, "other_spins_edge_above_the_conduction_band_bottom_eV": 0.7, "top_and_bottom_have_opposite_spins": false}, "ground_state": {"method": "r²SCAN+U+rVV10", "program": "our DFT code", "energy_above_hull_meV_per_atom": 16, "magnetic_order": "ferromagnetic", "kind_of_order_is_decided_in_this_method": false}, "notes_on_the_results": {"notes": ["The remaining notes are on the crystal's structure and ground state.", "The magnetic order is undecided, since the lowest states are too close to rank with confidence.", "The magnetic order is in doubt, since the runs that ranked the orders may have filled the orbitals differently.", "The electrons with a U may settle in several states, and this is the lowest that a search found in this cell."]}, "run_times": {"this_property": ["Our DFT code, r²SCAN+U+rVV10 single point with density of states (6 atoms, 256 k-points, 1,350-point k-mesh for the density of states, spin-polarised): 55 s on 16 vCPUs (Intel Xeon)."]}}